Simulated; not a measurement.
{"formula": "LiCuZrTe3", "space_group": "C2/m", "property": "Bader charges", "method": {"name": "r²SCAN+rVV10, with Bader's analysis of the density", "program": "our DFT code", "known_error": "In our tests on over 100 crystals, our DFT code's and VASP's mean charges of an element differed by 0.01 e in the median, and by about 0.3 e at most, in perchlorates, where our DFT code's match a calculation with all the electrons."}, "notes": ["Sites are numbered by element in the order of the structure's list, and are given only where an element's atoms differ by 0.05 e or more.", "A Bader charge is not an oxidation state: in a salt it's usually smaller, and in an alloy it also counts how the atoms share the space.", "Our own script averages the atoms' charges, and gives any maximum of the density on a bond between two like atoms of a non-metal or metalloid to those atoms.", "The values leave out spin–orbit coupling.", "The remaining notes are on the crystal's structure and ground state.", "The ground state's two gaps alone don't show whether spin–orbit coupling has inverted the bands.", "r²SCAN+rVV10 puts Cu's and Ag's filled d levels too high, so such a compound's gap is typically 0.6 to 1.1 eV too narrow, and can close.", "With spin–orbit coupling a gap in r²SCAN+rVV10 is usually too narrow, unless the bands are inverted, so it needn't be nearer the real one than the gap without."], "structure": {"cell": {"a": 20.565, "b": 4.082, "c": 7.452, "beta": 91}, "sites": [["Li", "4i", 0.1936, 0, 0.459], ["Cu", "4i", 0.4591, 0, 0.8614], ["Zr", "4i", 0.1467, 0, 0.0435], ["Te", "4i", 0.0683, 0, 0.3383], ["Te", "4i", 0.2626, 0, 0.7825], ["Te", "4i", 0.4111, 0, 0.179]], "relaxed_in": "r²SCAN+rVV10", "starting_structure": "a calculated one, made by putting other elements into a structure from the Materials Project or the Crystallography Open Database and relaxing it with the learned potential PET-OMat"}, "values": {"mean_charges_e": {"Li": 0.88, "Cu": 0.11, "Zr": 1.75, "Te": -0.91}, "charges_of_unlike_sites_e": {"Te1": -0.72, "Te2": -1.29, "Te3": -0.73}, "mean_basin_volumes_Å3": {"Li": 4.2, "Cu": 15.1, "Zr": 15.1, "Te": 40.6}}, "ground_state": {"method": "r²SCAN+rVV10", "program": "our DFT code", "energy_above_hull_meV_per_atom": 31, "magnetic_order": "none"}, "run_times": {"this_property": ["Our DFT code, r²SCAN+rVV10 single point with Bader charges (12 atoms, 120 k-points): 25 s on 16 vCPUs (Intel Xeon)."]}}